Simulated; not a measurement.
{"formula": "C12H4N2S2", "space_group": "P-1", "property": "electric field gradients and quadrupole couplings", "method": {"name": "r²SCAN+rVV10", "program": "dft", "known_error": "In our tests on 74 crystals, 83 quadrupole couplings of various elements lay typically 10% from the measured ones, and within 25% four times in five, though small ones can be far off."}, "notes": ["The gradients are for atoms at rest. Vzz is the tensor's principal value of largest size. A coupling is the size of eQVzz/h, for the isotope's tabulated quadrupole moment Q (Stone, IAEA, INDC(NDS)-0833, 2021). A site's number counts its element's sites in the structure's order.", "Our tests had no ²H, and no ¹⁴N in a molecule. Where water or a CH₃, NH₃ or NH₄ group turns, a measured coupling is an average, and can be far smaller."], "caution": "The crystal's structure or ground state is in some doubt; see the notes after the results.", "values": {"sites": {"C1": {"Vzz_1e21_V_per_m2": -3.19, "asymmetry": 0.02}, "C2": {"Vzz_1e21_V_per_m2": 1.61, "asymmetry": 0.18}, "C3": {"Vzz_1e21_V_per_m2": -3.31, "asymmetry": 0.06}, "C4": {"Vzz_1e21_V_per_m2": 3.72, "asymmetry": 0.01}, "C5": {"Vzz_1e21_V_per_m2": 2.29, "asymmetry": 0.27}, "C6": {"Vzz_1e21_V_per_m2": -0.89, "asymmetry": 0.51}, "C7": {"Vzz_1e21_V_per_m2": -2.31, "asymmetry": 0.48}, "C8": {"Vzz_1e21_V_per_m2": -0.97, "asymmetry": 0.52}, "C9": {"Vzz_1e21_V_per_m2": 2.36, "asymmetry": 0.32}, "C10": {"Vzz_1e21_V_per_m2": -1.7, "asymmetry": 0.1}, "C11": {"Vzz_1e21_V_per_m2": -1.62, "asymmetry": 0.03}, "C12": {"Vzz_1e21_V_per_m2": -2.44, "asymmetry": 0.42}, "H1": {"Vzz_1e21_V_per_m2": 2.94, "asymmetry": 0.06, "isotope": "2H", "quadrupole_coupling_size_MHz": 0.203, "highest_NQR_line_MHz": 0.155}, "H2": {"Vzz_1e21_V_per_m2": 2.92, "asymmetry": 0.05, "isotope": "2H", "quadrupole_coupling_size_MHz": 0.202, "highest_NQR_line_MHz": 0.154}, "H3": {"Vzz_1e21_V_per_m2": 2.84, "asymmetry": 0.1, "isotope": "2H", "quadrupole_coupling_size_MHz": 0.196, "highest_NQR_line_MHz": 0.152}, "H4": {"Vzz_1e21_V_per_m2": 2.96, "asymmetry": 0.09, "isotope": "2H", "quadrupole_coupling_size_MHz": 0.205, "highest_NQR_line_MHz": 0.158}, "N1": {"Vzz_1e21_V_per_m2": -8.24, "asymmetry": 0.21, "Vzz_axis": "towards a neighbouring C", "isotope": "14N", "quadrupole_coupling_size_MHz": 4.07, "highest_NQR_line_MHz": 3.27}, "N2": {"Vzz_1e21_V_per_m2": -7.96, "asymmetry": 0.23, "Vzz_axis": "towards a neighbouring C", "isotope": "14N", "quadrupole_coupling_size_MHz": 3.93, "highest_NQR_line_MHz": 3.18}, "S1": {"Vzz_1e21_V_per_m2": 15.7, "asymmetry": 0.28, "isotope": "33S", "quadrupole_coupling_size_MHz": 26.4, "highest_NQR_line_MHz": 13.4}, "S2": {"Vzz_1e21_V_per_m2": 15.7, "asymmetry": 0.28, "isotope": "33S", "quadrupole_coupling_size_MHz": 26.4, "highest_NQR_line_MHz": 13.4}}}, "structure": {"cell": {"a": 3.757, "b": 7.729, "c": 16.859, "alpha": 98.76, "beta": 94.82, "gamma": 95.57}, "sites": [["C", "2i", 0.0171, 0.3092, 0.1457], ["C", "2i", 0.044, 0.6246, 0.7741], ["C", "2i", 0.0743, 0.2772, 0.2855], ["C", "2i", 0.1878, 0.4687, 0.7544], ["C", "2i", 0.2029, 0.4167, 0.5932], ["C", "2i", 0.2419, 0.384, 0.6736], ["C", "2i", 0.2886, 0.2773, 0.5404], ["C", "2i", 0.2982, 0.3515, 0.8096], ["C", "2i", 0.3261, 0.3449, 0.8933], ["C", "2i", 0.3623, 0.2204, 0.6798], ["C", "2i", 0.4001, 0.2013, 0.7639], ["C", "2i", 0.4497, 0.1914, 0.9092], ["H", "2i", 0.1197, 0.5357, 0.5746], ["H", "2i", 0.2585, 0.4451, 0.9399], ["H", "2i", 0.285, 0.2619, 0.4755], ["H", "2i", 0.4995, 0.1502, 0.9671], ["N", "2i", 0.0758, 0.2539, 0.0809], ["N", "2i", 0.1806, 0.1968, 0.3333], ["S", "2i", 0.4156, 0.1079, 0.5884], ["S", "2i", 0.4702, 0.9437, 0.1769]], "relaxed_in": "r²SCAN+rVV10", "starting_structure": "a measured one from the Crystallography Open Database"}, "ground_state": {"method": "r²SCAN+rVV10", "program": "dft", "energy_above_hull_meV_per_atom": 380, "magnetic_order": "none"}, "notes_on_the_results": {"notes": ["By Löwdin's projections, N1's p orbital along the axis of Vzz holds 1.49 electrons, and the two across it 1.09 each on average; N2's p orbital along the axis of Vzz holds 1.49 electrons, and the two across it 1.11 each on average. These counts move charge from anions to cations, so they compare only between sites with like neighbours, and to about 0.03 electron. In our tests such counts followed large changes of a gradient, but not always those of about 10%.", "The remaining notes are on the crystal's structure and ground state.", "In r²SCAN+rVV10, a gap as narrow as this crystal's is often half the real one, or less."]}, "run_times": {"this_property": ["r²SCAN+rVV10 single point with electric field gradients (40 atoms, 96 k-points): 22 s on 16 vCPUs (AMD EPYC).", "r²SCAN+rVV10 single point (40 atoms, 96 k-points): 41 s on 16 vCPUs (Intel Xeon).", "Together these used 17 vCPU-minutes."]}}